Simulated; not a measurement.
{"formula": "GdCu", "space_group": "Pm-3m", "property": "plasma frequency and Fermi velocity", "method": {"name": "r²SCAN", "program": "The DFT code and BoltzTraP2 26.3.1", "known_error": "In our tests on 28 metals, its plasma frequencies missed the measured ones by 13% in the median and were mostly too high, most of all in the magnets Fe and FeSn, at 1.7 and 2.6 times the measured."}, "notes": ["BoltzTraP2 interpolated the bands from 231 irreducible k-points. The sums over the Fermi surface are at 300 K, without spin–orbit coupling, averaged over magnetic domains. The plasma frequency is Drude's, unscreened. All electrons are taken to have one mean free path λ, which isn't calculated. Correlations that make electrons heavier are left out.", "These are the figures of the magnetic order that is given, and can change much with that order.", "The remaining notes are on the crystal's structure and ground state.", "A real form can lie above another if it is made at high pressure or temperature. DFT can also misrank two forms, as r²SCAN puts rutile above anatase, and hcp Co above bcc.", "r²SCAN can choose the wrong magnetic order in a metal."], "caution": "The crystal's structure or ground state is in some doubt; see the notes after the results.", "structure": {"cell": {"a": 3.49}, "sites": [["Gd", "1a", 0, 0, 0], ["Cu", "1b", 0.5, 0.5, 0.5]], "relaxed_in": "r²SCAN", "starting_structure": "a measured one from the Crystallography Open Database"}, "values": {"plasma_frequency_eV": 4.7, "rms_fermi_velocity_1e5_m_per_s": 5.94, "resistivity_times_mean_free_path_1e-16_ohm_m2": 13.5}, "ground_state": {"method": "r²SCAN", "program": "dft", "energy_above_hull_meV_per_atom": 22, "magnetic_order": "antiferromagnetic"}, "notes_on_the_results": {"notes": ["On their own k-mesh, these sums have 0.51 states per eV and atom at the Fermi level.", "The remaining notes are on the crystal's structure and ground state.", "The crystal lies 22 meV per atom above another structure of this formula, one from our own calculations in space group Cmcm.", "In its magnetic order, a distortion strains the crystal by up to 0.3%, which is averaged out in the structure that is given."]}, "run_times": {"this_property": ["r²SCAN single point with band energies, 3 runs (4 atoms, 2,560 k-points, spin-polarised): from 15 s (bands at 231 k-points) to 18 s (bands at 100 k-points) on 16 vCPUs (AMD EPYC), summing to 50 s.", "BoltzTraP2, band interpolation and Boltzmann transport, 2 runs (4 atoms, 8 bands): 8 s (231 irreducible k-points) and 11 s (100 irreducible k-points) on 4 vCPUs (AMD EPYC).", "Together these used 15 vCPU-minutes."]}}